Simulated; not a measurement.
{"formula": "CuPd2F6", "space_group": "C2/c", "property": "orbital make-up of the electronic states", "method": {"name": "r²SCAN+U+rVV10 (U = 3 eV on Cu), with Löwdin's projections of the states", "program": "our DFT code", "known_error": "In our tests on eleven compounds of Cr to Ni, VASP's U, which acts on other orbitals than our DFT code's, gave the d states 1 to 9 points more of the valence edge, in one made the lowest empty state another band's, and moved the d states' centre up by up to 0.4 eV and the anion's p down by up to 0.6 in the five where those were compared, while another choice of orbitals often changes a share by 10 to 60% of itself."}, "notes": ["Our DFT code projects the states on free atoms' orbitals, made orthogonal by Löwdin's method, and our own script averages over energy, so counts and shares are approximate.", "A shell's centre is the mean energy of the middle 80% of its filled states, over all its element's atoms, and its marks are the means around their 10% and 90% points. Its count includes its share of the bonds, so a formally empty shell has one too.", "What a shell has below the lowest energy that is counted, as in the 2s bands of N, O and F, is left out, so its count can be short.", "Energies are from the valence-band top, and states are counted down to −12 eV. A shell may have gaps between its marks, so its centre is a mean and needn't be a level. Weight in a distant band can pull a mark far out, and the centre too.", "The U lowers the filled states of the shell that it acts on and raises the empty ones, so these figures depend on its size.", "The shares of the highest filled and the lowest empty state are means over any states that are degenerate with them. Those within 0.3 eV can differ, since a flatter band nearby can outweigh that state.", "The rest of the states lies in shells that aren't named, such as most elements' outer s, or in no orbital, as between the atoms. Most metals' empty p shells aren't projected on, so their neighbours' counts and shares take in part of that weight.", "The remaining notes are on the crystal's structure and ground state.", "In our tests on five chlorides and bromides, the gap in r²SCAN with a U was up to 1.5 eV too narrow. We have tested no fluoride, whose gap may be several eV too narrow.", "r²SCAN+U+rVV10 can choose the wrong magnetic order, or give one to a crystal that really has none.", "Where Cu is beyond divalent, the gap and the moments can be false: r²SCAN with a U gave both to LaCuO₃, whose films are paramagnetic metals (Wang et al., arXiv:2504.07369, 2025)."], "caution": "The crystal's structure or ground state is in some doubt; see the notes after the results.", "values": {"filled_shells": {"Cu 3d": {"electrons_per_atom": 9.2, "centre_eV": -4.74, "lower_mark_eV": -7.0, "upper_mark_eV": -3.1}, "Pd 4d": {"electrons_per_atom": 8.4, "centre_eV": -1.51, "lower_mark_eV": -5.8, "upper_mark_eV": -0.3}, "F 2p": {"electrons_per_atom": 5.6, "centre_eV": -4.79, "lower_mark_eV": -6.6, "upper_mark_eV": -2.4}}, "shares_within_0.3_eV_of_the_valence_band_top_percent": {"Pd 4d": 77, "F 2p": 16, "Cu 3d": 1, "the rest": 6}, "shares_within_0.3_eV_of_the_conduction_band_bottom_percent": {"Cu 3d": 57, "F 2p": 24, "Pd 4d": 15, "the rest": 3}, "shares_of_the_highest_filled_state_percent": {"Pd 4d": 78, "F 2p": 17, "Cu 3d": 1, "the rest": 5}, "shares_of_the_lowest_empty_state_percent": {"Cu 3d": 56, "F 2p": 23, "Pd 4d": 17, "the rest": 4}}, "structure": {"cell": {"a": 10.283, "b": 8.503, "c": 5.849, "beta": 109.96}, "sites": [["Cu", "4e", 0, -0.0067, 0.25], ["Pd", "8f", 0.2349, 0.4147, 0.7541], ["F", "8f", 0.1176, 0.4965, 0.9373], ["F", "8f", 0.1244, 0.1621, 0.9341], ["F", "8f", 0.1307, 0.1518, 0.4067]], "relaxed_in": "r²SCAN+U+rVV10 (U = 3 eV on Cu)", "starting_structure": "a calculated one from the Alexandria database"}, "ground_state": {"method": "r²SCAN+U+rVV10", "program": "our DFT code", "energy_above_hull_meV_per_atom": 173, "magnetic_order": "antiferromagnetic", "kind_of_order_is_decided_in_this_method": false}, "notes_on_the_results": {"notes": ["The remaining notes are on the crystal's structure and ground state.", "The crystal's relaxation moved far from the starting structure.", "The magnetic order is undecided, since the lowest states are too close to rank with confidence.", "The gap depends on the order: in r²SCAN+U+rVV10 and on the same k-points, another state, with a net moment of 1.0 μB per formula unit, has a gap that is 0.13 eV narrower.", "The electrons with a U may settle in several states, and this is the lowest that a search found in this cell."]}, "run_times": {"this_property": ["Our DFT code, r²SCAN+U+rVV10 single point with density of states (18 atoms, 150 k-points, 810-point k-mesh for the density of states, spin-polarised): 3.0 min on 16 vCPUs (AMD EPYC)."]}}